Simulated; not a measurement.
{"formula": "Zr4C2SbP", "space_group": "P-6m2", "property": "relaxed structure and formation energy", "method": {"name": "r²SCAN", "program": "dft", "known_error": "On compounds other than oxides and halides in our tests, it missed measured formation enthalpies by 0.06 eV per atom and volumes by 1.6% on average. Its competing phases and elements may have used any of our builds. Put on one zero, their energies agreed within 0.13 meV per atom in nine of ten, but about one magnetic run in fifty ended in another state."}, "notes": ["A learned potential took the relaxation's first steps, and DFT finished it. No distortion of lower symmetry was looked for, except any that an order of spins or orbitals brings, so the crystal may be unstable against one.", "The values with spin–orbit coupling rest on a further run, with no atom moved. All the others leave it out.", "The hull is built from a list of measured and predicted phases of these elements, in the same method. Most of those were relaxed by a learned potential and then loosely by DFT, which in a few left the potential's cell as it was.", "In our tests the cohesive energies of 22 transition metals missed by 0.4 eV per atom on average, and a compound carries its elements' errors in proportion.", "The states at the Fermi level are averaged over about 0.1 eV.", "A label such as Zr1 counts that element's sites, in the structure's order.", "Our list of phases has no other structure of this formula, so none was compared."], "values": {"formation_energy_eV_per_atom": -1.074, "energy_above_hull_meV_per_atom": 72, "cohesive_energy_eV_per_atom": 6.56, "band_gap_eV": 0.0, "states_at_fermi_level_per_eV_per_atom": 0.54, "unenhanced_sommerfeld_coefficient_mJ_per_K2_per_mol_of_atoms": 1.27, "density_g_per_cm3": 6.65, "volume_Å3_per_atom": 16.91, "magnetic_order": "none", "formation_energy_with_spin_orbit_eV_per_atom": -1.075, "band_gap_with_spin_orbit_eV": 0.0, "states_at_fermi_level_with_spin_orbit_per_eV_per_atom": 0.54, "dimensions_of_bonding": 3, "is_polar": false, "nearest_neighbours_Å": {"Zr–C": 2.33, "Zr–P": 2.67, "Zr–Sb": 3.03}, "neighbours": {"Zr1": "3 C at 2.37 Å, 3 P at 2.67 Å and 10 Zr (3 at 3.20, 6 at 3.45 and 1 at 3.55 Å) [ZrC₃P₃ octahedron, angles 81 to 93°]", "Zr2": "3 C at 2.33 Å, 3 Sb at 3.03 Å and 9 Zr (3 at 3.20 and 6 at 3.45 Å)", "C": "6 Zr (3 at 2.33 and 3 at 2.37 Å)", "Sb": "6 Zr at 3.03 Å and 6 Sb at 3.45 Å [anticuboctahedron]", "P": "6 Zr at 2.67 Å"}, "lowest_mixture_of_other_formulas": [{"formula": "ZrC", "space_group": "Fm-3m", "share_of_atoms": 0.5, "formation_energy_eV_per_atom": -1.003, "structure_is_from": "the Materials Project"}, {"formula": "Zr2SbP", "space_group": "P6_3/mmc", "share_of_atoms": 0.5, "formation_energy_eV_per_atom": -1.289, "structure_is_from": "the Materials Project"}], "energy_above_that_mixture_meV_per_atom": 72}, "structure": {"cell": {"a": 3.449, "c": 13.128}, "sites": [["Zr", "2g", 0, 0, 0.3648], ["Zr", "2h", "1/3", "2/3", 0.174], ["C", "2i", "2/3", "1/3", 0.2667], ["Sb", "1a", 0, 0, 0], ["P", "1d", "1/3", "2/3", 0.5]], "relaxed_in": "r²SCAN", "before_relaxation": {"source": "a calculated one from the Open Quantum Materials Database", "space_group": "P-6m2", "cell": {"a": 3.443, "c": 13.239}, "sites": [["Zr", "2g", 0, 0, 0.3648], ["Zr", "2h", "1/3", "2/3", 0.1743], ["C", "2i", "2/3", "1/3", 0.267], ["Sb", "1a", 0, 0, 0], ["P", "1d", "1/3", "2/3", 0.5]]}}, "notes_on_the_results": {"notes": ["Through its 3 C and 3 P, Zr1 shares a face with 1 Zr, edges with 9 Zr, and corners with 9 Zr (Zr–C/P–Zr 136 to 179°). Through its 3 C, Zr2 shares edges with 3 Zr, and corners with 9 Zr (Zr–C–Zr 95 to 179°). That count leaves out Sb.", "The formation energy is relative to ω-Zr (lower in r²SCAN than its usual form), graphite, rhombohedral Sb and black P (measured enthalpies usually start from red P or else from white P, which lies higher).", "No lower state came from starting with parallel spins."]}, "run_times": {"relaxation_and_ground_state": ["The learned potential PET-MAD, first guess at the structure, which DFT may not use (8 atoms): 14 s on 4 vCPUs (AMD EPYC).", "r²SCAN single point, 5 runs (8 atoms): from 11 s (300 k-points, light settings) to 25 s (784 k-points) on 4 vCPUs (Intel Xeon), summing to 94 s.", "r²SCAN relaxation (8 atoms, 363 k-points, 5 steps): 26 s on 4 vCPUs (Intel Xeon).", "r²SCAN single point with band energies (8 atoms, 432 k-points, bands at 144 k-points): 28 s on 4 vCPUs (Intel Xeon).", "r²SCAN single point with density of states (8 atoms, 243 k-points, 1,944-point k-mesh for the density of states): 18 s on 4 vCPUs (Intel Xeon).", "r²SCAN+SOC single point with density of states (8 atoms, 243 k-points, 1,944-point k-mesh for the density of states): 11 s on 16 vCPUs (AMD EPYC).", "Together these used 15 vCPU-minutes."]}}